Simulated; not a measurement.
{"formula": "BaCuAgSb2", "space_group": "P4/nmm", "property": "Bader charges", "method": {"name": "r²SCAN+rVV10, with Bader's analysis of the density", "program": "our DFT code", "known_error": "In our tests on over 100 crystals, our DFT code's and VASP's mean charges of an element differed by 0.01 e in the median, and by about 0.3 e at most, in perchlorates, where our DFT code's match a calculation with all the electrons."}, "notes": ["Sites are numbered by element in the order of the structure's list, and are given only where an element's atoms differ by 0.05 e or more.", "A Bader charge is not an oxidation state: in a salt it's usually smaller, and in an alloy it also counts how the atoms share the space.", "Our own script averages the atoms' charges, and gives any maximum of the density on a bond between two like atoms of a non-metal or metalloid to those atoms.", "Electrons between the atoms, as in an electride, count as an atom's unless the density has a maximum there.", "The values leave out spin–orbit coupling."], "values": {"mean_charges_e": {"Ba": 1.28, "Cu": -0.13, "Ag": -0.16, "Sb": -0.49}, "charges_of_unlike_sites_e": {"Sb1": -0.37, "Sb2": -0.62}, "mean_basin_volumes_Å3": {"Ba": 26.3, "Cu": 16.5, "Ag": 21.8, "Sb": 29.7}}, "structure": {"origin_choice": 2, "cell": {"a": 4.756, "c": 10.965}, "sites": [["Ba", "2c", 0.25, 0.25, 0.2494], ["Cu", "2c", 0.25, 0.25, 0.6181], ["Ag", "2a", 0.75, 0.25, 0], ["Sb", "2b", 0.75, 0.25, 0.5], ["Sb", "2c", 0.25, 0.25, 0.8561]], "relaxed_in": "r²SCAN+rVV10", "starting_structure": "a calculated one from the Open Quantum Materials Database"}, "ground_state": {"method": "r²SCAN+rVV10", "program": "our DFT code", "energy_above_hull_meV_per_atom": 0, "magnetic_order": "none"}, "run_times": {"this_property": ["Our DFT code, r²SCAN+rVV10 single point with Bader charges (10 atoms, 384 k-points): 37 s on 4 vCPUs (AMD EPYC)."]}}